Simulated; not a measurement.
{"material": "amorphous SiO₂/largely crystalline HfO₂ with an oxide layer of 75% Al and 25% Ca", "family": "dipole layers between amorphous silica and largely crystalline hafnia", "design": {"dopant": "Ca", "codopant": "Al", "share": 75}, "added_cations_1e14_per_cm2": {"Al": 5.44, "Ca": 1.81}, "method": "Learned potentials made this structure. NEP89 quenched the two films, and PET-MAD relaxed them, and then, with every mass set to 25 u, melted the middle of the stack at 5000 K, held it at 3200 K for 4.5 ps, cooled it to 1400 K in 9 ps and then to 100 K, and relaxed it. r²SCAN at 500 eV (PAW, Γ point, dipole correction) then relaxed it for up to 12 steps, towards 0.12 eV/Å. Atoms tagged 0 stayed where the potentials put them, and those tagged 2 moved as one body. The undoped stacks' and crystalline oxides' values were calculated beforehand in the DFT code, with the same PAW files. A threshold shift is the vacuum step of a blank, which is the same stack with a layer of HfO₂, less this stack's.", "check_against_measurements": "This method missed its check: for six elements, differences between mean shifts were 0.32 V off, where 0.25 was allowed and predicting no change gives 0.44. That supports a large change's direction, and not its size. The other quantities are unchecked. Measured with Al alone, in other stacks: +40 mV for each 10¹⁴/cm² (Suarez-Segovia et al., IEEE Electron Device Letters), and +0.12 V for 0.56 nm of its oxide (Zheng et al., IEEE Transactions on Electron Devices, 2022). No measured shift was compared for Ca.", "limits": "There is no silicon channel, gate metal or fixed charge, and the layer was put at the interface by hand. The potentials have no explicit long-range electrostatics. PET-MAD's energies favour large dipoles more than r²SCAN's do, so it probably exaggerates differences between layers. The slab's free faces can set its gap. The melt's height is fixed by an assumed volume for each oxide, which the added thickness mostly repeats.", "note": "This is one small glass. Its step scatters from glass to glass by 0.6 to 1.2 V, depending on the layer, so only the mean of many is a prediction. A state's shares are as the DFT code divides it among the atoms, and another division would give other shares.", "zero_of_the_shifts": "The blank only adds HfO₂ to HfO₂, which should shift nothing, yet its vacuum step lies 0.26 ± 0.05 V from that of the stack with no layer, for an unknown cause. So the zero of these shifts is unsure by about that much, and those from the blank were mostly more negative than the measured ones. This layer's mean shift is negative from the blank and positive from the stack with no layer, so the calculation doesn't show which way it moves a threshold.", "threshold_shift_of_all_cells_V": {"mean": -0.211, "standard_error": 0.076, "cells": 126, "mean_from_the_stack_with_no_layer": 0.06}, "r2SCAN": {"vacuum_step_hafnia_less_silica_eV": -1.911, "slab_gap_eV": 3.905, "highest_filled_state_shares": {"O": 0.95, "Si": 0.02, "Hf": 0.02, "Al": 0.01, "Ca": 0.0}, "lowest_empty_state_shares": {"O": 0.41, "Si": 0.0, "Hf": 0.58, "Al": 0.0, "Ca": 0.0}, "threshold_shift_V": 0.386, "largest_force_left_eV_per_angstrom": 0.08, "dopants": {"Al": {"effective_coordination_number": 4.46, "oxygen_bond_angstrom": 1.816, "share_of_its_oxygens_on_Si": 0.36, "share_of_its_oxygens_on_Hf": 0.64}, "Ca": {"effective_coordination_number": 4.88, "oxygen_bond_angstrom": 2.4, "share_of_its_oxygens_on_Si": 0.22, "share_of_its_oxygens_on_Hf": 0.89}}, "Si_O_Si_bridges": 41, "oxygens_on_one_Si": 14, "O_O_bonds": 0}, "structure_from_the_learned_potentials": {"cell_angstrom": [10.5, 10.5, 28.0], "elements": "O Si Si O O O Si O O O O Si O Si Si O Si Si O O O Si Si O O O O O O O O O Si O O O Si Si O O O Si O O O O Si O Si O Si O O O O Si O O Si Si O O Si Si O O Si O Si O O O Hf O O Hf O O Hf O O O Hf Hf Hf O O Hf O O Hf O O Hf O O O Hf O O O O O O Hf Hf O O O O O O O O O O O Hf Hf O O O O O O Hf Hf O O Hf O O Hf Hf Hf O O O O Hf O Hf Hf Hf Al O O O Al Al Al Al Al O O O O O O Ca Ca O O", "tags": "1101111001111010111110111011011110010100000000110000011001111100100100001221221122211221221112221111111221112112122212211121221222112222211112211111111111111111111", "positions_angstrom": [[1.536, 2.404, 9.293], [1.692, 7.948, 9.197], [0.545, 3.571, 8.708], [2.903, 3.072, 11.401], [0.08, 4.596, 9.859], [9.857, 1.437, 12.867], [5.587, 2.076, 16.26], [4.433, 6.752, 5.121], [5.133, 9.379, 5.617], [8.174, 9.442, 10.021], [4.852, 5.531, 9.335], [10.125, 6.089, 10.275], [7.578, 0.398, 12.084], [8.955, 9.348, 6.757], [3.978, 9.116, 14.091], [5.259, 4.156, 5.177], [0.377, 7.192, 13.019], [7.076, 9.586, 11.232], [7.162, 5.441, 12.588], [7.034, 8.26, 12.094], [8.024, 3.026, 12.02], [8.358, 6.497, 8.011], [2.205, 9.541, 11.658], [5.434, 3.447, 12.333], [4.123, 1.409, 9.708], [4.256, 7.725, 7.558], [8.671, 6.334, 9.603], [10.378, 6.153, 11.868], [6.817, 6.023, 7.934], [7.275, 7.327, 14.862], [9.386, 7.452, 13.698], [3.77, 7.534, 14.449], [5.532, 0.624, 9.332], [9.848, 2.943, 7.733], [9.446, 10.3, 7.971], [2.495, 2.2, 13.842], [4.066, 5.213, 5.555], [2.657, 1.873, 10.387], [5.896, 3.523, 7.587], [5.955, 1.586, 5.661], [10.474, 4.151, 5.444], [6.244, 3.152, 6.041], [1.408, 8.662, 7.794], [2.59, 8.597, 5.553], [10.284, 9.016, 5.832], [8.441, 7.936, 7.331], [6.782, 4.07, 11.721], [7.113, 1.191, 9.211], [6.064, 0.06, 6.275], [7.864, 3.404, 5.854], [1.165, 8.214, 6.261], [2.559, 4.74, 5.107], [1.379, 4.453, 7.61], [5.663, 9.956, 10.472], [1.959, 0.612, 11.263], [1.242, 4.994, 6.058], [0.971, 6.608, 6.09], [2.498, 6.559, 9.103], [8.694, 1.563, 11.789], [8.554, 0.344, 9.271], [3.514, 9.493, 12.592], [6.801, 4.198, 10.057], [9.262, 3.897, 6.519], [3.867, 6.323, 8.348], [2.488, 8.883, 10.215], [5.434, 0.229, 7.775], [4.122, 8.143, 5.96], [0.292, 7.462, 9.764], [6.134, 4.733, 8.648], [9.126, 5.378, 7.161], [7.634, 10.082, 6.118], [3.843, 5.244, 7.154], [2.021, 2.558, 18.406], [5.59, 7.762, 21.076], [5.589, 10.485, 20.883], [1.891, 4.386, 15.061], [9.09, 7.761, 21.075], [7.342, 5.276, 22.838], [10.265, 10.449, 16.561], [2.245, 5.779, 16.553], [9.092, 10.485, 20.883], [0.339, 2.835, 22.888], [9.09, 3.983, 22.464], [9.203, 8.035, 18.823], [9.018, 2.722, 18.628], [3.839, 5.276, 22.838], [9.088, 2.511, 21.075], [2.146, 7.741, 15.778], [3.839, 8.084, 22.89], [7.339, 2.834, 22.893], [5.752, 0.449, 18.703], [5.445, 2.492, 17.88], [9.182, 1.564, 16.984], [9.091, 9.232, 22.466], [0.34, 8.084, 22.889], [0.341, 0.026, 22.84], [5.479, 9.633, 14.327], [2.02, 5.757, 18.622], [5.266, 7.836, 16.619], [6.934, 9.182, 18.31], [7.429, 6.775, 19.255], [8.783, 6.969, 17.137], [0.25, 6.821, 19.256], [0.339, 5.276, 22.838], [2.09, 3.982, 22.464], [6.549, 9.173, 15.892], [4.355, 9.294, 18.802], [3.383, 4.048, 18.765], [7.34, 0.025, 22.84], [10.435, 9.504, 18.388], [6.022, 5.522, 17.542], [9.092, 5.236, 20.88], [3.977, 6.484, 19.266], [2.091, 10.484, 20.883], [5.59, 5.236, 20.882], [5.59, 2.511, 21.077], [8.56, 9.47, 15.85], [5.59, 3.982, 22.465], [7.339, 6.647, 21.364], [0.284, 8.432, 15.779], [8.864, 4.194, 17.174], [7.43, 4.041, 19.156], [2.09, 2.51, 21.075], [7.447, 1.37, 19.285], [3.84, 2.835, 22.89], [3.84, 1.396, 21.366], [5.551, 7.609, 18.522], [7.34, 8.084, 22.892], [2.089, 5.236, 20.881], [2.09, 9.232, 22.465], [0.311, 1.731, 19.263], [3.642, 1.177, 19.245], [0.339, 6.646, 21.363], [5.591, 9.232, 22.466], [0.338, 1.396, 21.365], [2.09, 7.762, 21.073], [3.84, 0.026, 22.841], [1.905, 0.5, 17.336], [1.256, 6.469, 14.189], [2.389, 9.764, 18.813], [2.896, 9.742, 15.181], [7.339, 1.396, 21.366], [3.839, 6.647, 21.364], [5.413, 4.238, 18.952], [2.533, 1.157, 15.539], [6.261, 0.575, 16.656], [0.233, 3.608, 14.298], [1.062, 8.586, 12.437], [7.664, 7.038, 13.114], [3.78, 3.248, 12.892], [0.725, 2.0, 13.705], [9.086, 7.77, 15.491], [7.857, 5.425, 17.939], [0.756, 0.85, 15.071], [2.058, 2.881, 16.423], [2.247, 8.022, 17.799], [9.374, 1.3, 10.306], [0.813, 4.172, 18.554], [3.599, 4.548, 14.103], [8.661, 3.096, 15.226], [5.339, 5.787, 15.124], [4.207, 1.619, 15.665], [6.435, 3.159, 15.476]]}, "structure_after_r2SCAN": {"cell_angstrom": [10.5, 10.5, 28.0], "elements": "O Si Si O O O Si O O O O Si O Si Si O Si Si O O O Si Si O O O O O O O O O Si O O O Si Si O O O Si O O O O Si O Si O Si O O O O Si O O Si Si O O Si Si O O Si O Si O O O Hf O O Hf O O Hf O O O Hf Hf Hf O O Hf O O Hf O O Hf O O O Hf O O O O O O Hf Hf O O O O O O O O O O O Hf Hf O O O O O O Hf Hf O O Hf O O Hf Hf Hf O O O O Hf O Hf Hf Hf Al O O O Al Al Al Al Al O O O O O O Ca Ca O O", "tags": "1101111001111010111110111011011110010100000000110000011001111100100100001221221122211221221112221111111221112112122212211121221222112222211112211111111111111111111", "positions_angstrom": [[1.557, 2.417, 9.234], [1.726, 7.98, 9.189], [0.545, 3.571, 8.708], [2.985, 3.254, 11.234], [0.097, 4.605, 9.862], [9.968, 1.589, 12.768], [5.736, 2.382, 15.999], [4.433, 6.752, 5.121], [5.133, 9.379, 5.617], [8.214, 9.557, 10.031], [4.852, 5.519, 9.336], [10.173, 6.118, 10.244], [7.651, 0.545, 12.063], [8.955, 9.348, 6.757], [4.129, 9.352, 13.902], [5.259, 4.156, 5.177], [0.477, 7.352, 12.882], [7.113, 9.734, 11.223], [7.262, 5.575, 12.543], [7.04, 8.388, 12.048], [8.129, 3.165, 12.01], [8.358, 6.497, 8.011], [2.294, 9.686, 11.538], [5.534, 3.556, 12.254], [4.181, 1.531, 9.633], [4.256, 7.725, 7.558], [8.707, 6.362, 9.6], [10.488, 6.212, 11.83], [6.817, 6.023, 7.934], [7.415, 7.578, 14.74], [9.494, 7.658, 13.538], [3.91, 7.772, 14.251], [5.573, 0.721, 9.291], [9.848, 2.943, 7.733], [9.446, 10.3, 7.971], [2.618, 2.439, 13.653], [4.066, 5.213, 5.555], [2.727, 1.994, 10.3], [5.896, 3.523, 7.587], [5.955, 1.586, 5.661], [10.474, 4.151, 5.444], [6.244, 3.152, 6.041], [1.408, 8.662, 7.794], [2.59, 8.597, 5.553], [10.284, 9.016, 5.832], [8.441, 7.936, 7.331], [6.882, 4.19, 11.68], [7.15, 1.273, 9.125], [6.064, 0.06, 6.275], [7.864, 3.404, 5.854], [1.165, 8.214, 6.261], [2.559, 4.74, 5.107], [1.379, 4.453, 7.61], [5.707, 10.113, 10.476], [2.025, 0.757, 11.196], [1.242, 4.994, 6.058], [0.971, 6.608, 6.09], [2.521, 6.583, 9.138], [8.771, 1.692, 11.73], [8.583, 0.427, 9.23], [3.637, 9.669, 12.408], [6.883, 4.249, 10.025], [9.262, 3.897, 6.519], [3.867, 6.323, 8.348], [2.542, 8.994, 10.112], [5.434, 0.229, 7.775], [4.122, 8.143, 5.96], [0.321, 7.51, 9.756], [6.134, 4.733, 8.648], [9.126, 5.378, 7.161], [7.634, 10.082, 6.118], [3.843, 5.244, 7.154], [2.199, 2.861, 18.171], [5.758, 8.11, 20.817], [5.757, 10.833, 20.623], [2.015, 4.655, 14.84], [9.258, 8.109, 20.815], [7.51, 5.623, 22.578], [10.423, 10.742, 16.351], [2.451, 6.045, 16.336], [9.26, 10.832, 20.624], [0.507, 3.182, 22.628], [9.258, 4.33, 22.205], [9.377, 8.335, 18.59], [9.201, 3.062, 18.346], [4.007, 5.624, 22.578], [9.256, 2.858, 20.815], [2.294, 8.005, 15.575], [4.007, 8.432, 22.63], [7.508, 3.182, 22.633], [5.921, 0.778, 18.437], [5.599, 2.812, 17.614], [9.347, 1.879, 16.722], [9.259, 9.579, 22.207], [0.509, 8.431, 22.63], [0.509, 0.374, 22.58], [5.624, 9.895, 14.104], [2.185, 6.057, 18.381], [5.368, 8.176, 16.39], [7.071, 9.501, 18.034], [7.591, 7.106, 19.004], [8.966, 7.248, 16.921], [0.42, 7.137, 19.012], [0.507, 5.624, 22.578], [2.259, 4.329, 22.204], [6.7, 9.464, 15.667], [4.512, 9.627, 18.577], [3.549, 4.366, 18.536], [7.508, 0.372, 22.58], [10.608, 9.808, 18.181], [6.172, 5.845, 17.3], [9.26, 5.583, 20.62], [4.138, 6.813, 19.024], [2.259, 10.832, 20.623], [5.759, 5.584, 20.622], [5.759, 2.858, 20.818], [8.721, 9.761, 15.652], [5.759, 4.33, 22.205], [7.508, 6.994, 21.104], [0.438, 8.712, 15.567], [9.008, 4.512, 16.891], [7.601, 4.369, 18.898], [2.259, 2.858, 20.815], [7.606, 1.708, 19.028], [4.008, 3.182, 22.631], [4.008, 1.743, 21.106], [5.692, 7.936, 18.274], [7.509, 8.431, 22.632], [2.257, 5.583, 20.622], [2.258, 9.579, 22.206], [0.474, 2.041, 19.006], [3.81, 1.519, 18.998], [0.507, 6.994, 21.104], [5.759, 9.58, 22.207], [0.507, 1.743, 21.105], [2.258, 8.11, 20.814], [4.008, 0.373, 22.581], [2.082, 0.781, 17.113], [1.37, 6.674, 14.059], [2.548, 10.057, 18.585], [3.059, 9.999, 14.985], [7.507, 1.744, 21.106], [4.008, 6.994, 21.104], [5.584, 4.545, 18.703], [2.693, 1.419, 15.328], [6.436, 0.896, 16.387], [0.368, 3.842, 14.083], [1.158, 8.74, 12.321], [7.773, 7.196, 13.011], [3.868, 3.454, 12.719], [0.856, 2.23, 13.51], [9.238, 8.065, 15.302], [8.009, 5.746, 17.671], [0.932, 1.094, 14.875], [2.222, 3.156, 16.202], [2.409, 8.311, 17.579], [9.399, 1.425, 10.231], [0.97, 4.476, 18.301], [3.706, 4.805, 13.874], [8.772, 3.389, 14.934], [5.438, 6.032, 14.921], [4.36, 1.898, 15.425], [6.552, 3.496, 15.225]]}, "run_times": ["melt and quench of 2 cells with the learned potential PET-MAD, 64 runs (163 atoms): 1,989 to 5,285 s each on 4 vCPUs (AMD EPYC, Intel Xeon).", "r²SCAN relaxation, 127 runs (163 atoms): 100 to 832 s each on 16 vCPUs (AMD EPYC, Intel Xeon).", "HSE06 single point, 4 runs (163 atoms): 403 to 799 s each on 16 vCPUs (AMD EPYC, Intel Xeon)."]}